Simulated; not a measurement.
{"material": "amorphous In₅₃Sn₃₄Ga₁₃ oxide", "nominal_atomic_percent": {"Ga": 4.87, "In": 19.85, "O": 62.55, "Sn": 12.73}, "how_its_cells_were_made": "The learned potential PET-MAD-S 1.6 cooled 6 melts of about 98 atoms (starting temperature 3600 to 4200 K) at 80 to 240 K/ps, with its pressure corrected to DFT's, to 45% of their starting temperature, and then to 300 K in a few ps. VASP, in r²SCAN+rVV10 without spin, then relaxed each glass's atoms and volume at 0 K. Springs kept the hot anions from pairing. So fast a quench leaves more disorder than a real glass has, and the composition may really crystallise or unmix.", "cell": "Number 4 of 6. One cell's values scatter about the glass's.", "atoms_in_the_cell": {"Ga": 5, "In": 19, "O": 62, "Sn": 13}, "structure": {"method": "A learned potential's quench, last relaxed in r²SCAN+rVV10 by our DFT code.", "cubic_cell_side_angstrom": 10.871, "positions_angstrom": {"Ga": [[5.03, 2.93, 9.71], [5.79, 4.75, 3.98], [6.68, 8.09, 10.09], [0.7, 5.12, 9.82], [0.6, 9.0, 0.91]], "In": [[10.71, 6.46, 4.24], [8.53, 4.31, 5.99], [0.81, 1.53, 6.04], [7.86, 3.47, 2.34], [2.06, 1.2, 2.55], [5.72, 5.61, 0.82], [4.06, 10.53, 5.23], [6.81, 10.08, 7.51], [2.85, 7.36, 6.26], [4.89, 2.02, 1.98], [8.58, 7.18, 1.83], [2.46, 4.21, 7.7], [4.37, 10.67, 9.91], [7.71, 1.59, 10.4], [9.18, 7.21, 7.58], [9.49, 9.52, 9.85], [1.81, 1.68, 10.31], [2.63, 6.09, 2.02], [9.96, 0.89, 2.24]], "O": [[2.16, 5.41, 5.99], [2.7, 0.48, 8.84], [4.45, 3.83, 8.25], [4.32, 6.41, 7.52], [5.24, 0.49, 6.68], [0.12, 0.78, 7.86], [6.66, 9.22, 3.75], [4.48, 7.75, 2.37], [2.02, 10.42, 6.11], [1.27, 4.89, 3.37], [6.89, 3.26, 6.95], [3.97, 5.58, 3.68], [10.62, 8.7, 8.11], [9.69, 5.98, 5.97], [5.12, 10.65, 1.38], [5.82, 1.27, 9.52], [0.93, 5.26, 0.75], [0.63, 10.13, 10.24], [9.08, 3.71, 0.6], [9.98, 8.08, 0.52], [5.72, 9.36, 9.08], [8.73, 2.79, 9.03], [2.37, 2.8, 6.07], [9.37, 8.05, 3.63], [3.69, 5.75, 0.32], [1.35, 7.83, 4.76], [8.78, 0.08, 0.61], [5.57, 6.7, 9.82], [6.22, 6.01, 5.37], [7.31, 3.52, 4.39], [8.39, 0.09, 3.34], [1.89, 8.04, 1.77], [5.78, 3.95, 2.24], [9.96, 5.6, 9.09], [7.81, 0.73, 6.12], [9.54, 5.46, 2.75], [3.81, 2.44, 0.13], [8.31, 0.12, 8.78], [3.19, 2.82, 3.03], [6.96, 1.64, 1.55], [8.13, 8.2, 9.04], [6.66, 6.27, 2.82], [2.89, 10.21, 3.5], [9.94, 2.8, 6.31], [7.72, 6.13, 0.23], [7.15, 8.66, 0.95], [7.78, 8.62, 6.36], [1.25, 3.4, 9.21], [2.66, 0.14, 0.89], [9.71, 2.77, 3.06], [7.59, 5.5, 7.9], [5.29, 1.09, 3.99], [6.48, 3.87, 10.38], [0.34, 10.1, 2.39], [2.02, 5.98, 8.9], [4.83, 3.73, 5.37], [10.23, 10.09, 5.48], [0.72, 1.02, 4.07], [2.74, 8.47, 8.04], [4.39, 8.45, 5.33], [0.68, 2.17, 1.19], [3.59, 8.77, 10.6]], "Sn": [[7.05, 10.39, 1.97], [0.96, 9.76, 4.35], [3.52, 9.31, 1.69], [3.64, 7.09, 9.44], [5.71, 5.04, 7.15], [9.1, 1.49, 7.55], [1.34, 9.93, 8.19], [8.5, 9.51, 4.75], [5.59, 7.54, 4.02], [2.87, 4.11, 4.58], [6.17, 1.99, 5.56], [10.76, 4.04, 1.9], [8.29, 4.71, 9.76]]}}, "density": {"method": "The volume that VASP's r²SCAN+rVV10 gave after the learned potential's quench.", "known_error": "It was 4% from the measured density (root mean square) in 45 oxide glasses and dense films.", "g_per_cm3": 6.55}, "thermal_conductivity": {"method": "Calculated by the harmonic theory of Allen and Feldman, in r²SCAN+rVV10 without spin, by our plane-wave PAW DFT code. That relaxed the cell's atoms again at its volume, to 0.003 eV/Å, and found its force constants by perturbation theory, at 500 eV and Γ. They were interpolated to 4×4×4 wavevectors, with the long-ranged forces of the Born charges. A mode's diffusivity sums its couplings to the others by the heat flux, and we gave that sum's delta function a Gaussian's standard deviation of 1 meV, which is four spacings of the lower half of the modes. The modes have Bose–Einstein statistics, and the structure is frozen at every temperature. Anharmonicity, the long free paths of sound waves, any electrons' heat and a film's interfaces are left out.", "known_error": "It usually reads low, and it failed its check on films. For about 55 bulk oxide glasses at room temperature, it gave a median 0.8 of the measured value, and 0.65 to 1.1 for eight in ten. About a quarter of those were measured as diffusivities, which we multiplied by our own heat capacities. For 19 oxide and nitride films the median was 0.8 too, but that range was 0.5 to 1.6, and it predicted the changes between one laboratory's films no better than assuming none. In–Zn and In–Ga–Zn oxides read 0.45 to 0.75, and no oxide of Hf or Zr could be checked. Other temperatures are nearly unchecked, and the cold values can be much lower still, as Si₃N₄'s was at 100 K.", "at_300_k_w_per_m_k": 0.764, "along_x_y_and_z_at_300_k_w_per_m_k": [0.781, 0.709, 0.803], "by_temperature_w_per_m_k": {"100 K": 0.413, "150 K": 0.549, "200 K": 0.647, "250 K": 0.716, "300 K": 0.764, "400 K": 0.823, "500 K": 0.856, "600 K": 0.875}}, "dielectric_response": {"method": "Perturbation theory in r²SCAN+rVV10 by our DFT code, on a shifted 2×2×2 mesh, with the ions' part from the harmonic modes at Γ. One soft mode can dominate that part in a cell.", "known_error": "These weren't themselves checked against measurements. In 356 oxide cells both constants were a median 2% above those of a method in VASP, whose static constant erred by about 25% against measured oxides. That one was 1.6 to 1.8 times too high for five of nine films with much La or Zr, and only 0.4 to 0.6 of the four highest measured constants, those of Nb₂O₅, SrTa₂O₆, LaLuO₃ and a bismuth borate.", "electronic_dielectric_constant": 4.25, "static_dielectric_constant": 15.0, "mean_born_charges_e": {"Ga": 2.9, "In": 3.3, "O": -2.1, "Sn": 4.07}}, "notes_on_the_results": {"remarks": ["1 of the 6 melts showed Bragg peaks at first, and ended amorphous only when cooled again, faster."]}, "run_times": ["r²SCAN+rVV10 relaxation, perturbation theory with a field and Allen–Feldman sums in our DFT code (99 atoms): 688 s on 16 vCPUs (AMD EPYC)."]}